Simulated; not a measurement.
{"formula": "C12H15NO5", "space_group": "P2_1", "property": "electric field gradients and quadrupole couplings", "method": {"name": "r²SCAN+rVV10", "program": "dft", "known_error": "In our tests on 74 crystals, 83 quadrupole couplings of various elements lay typically 10% from the measured ones, and within 25% four times in five, though small ones can be far off."}, "notes": ["The gradients are for atoms at rest. Vzz is the tensor's principal value of largest size. A coupling is the size of eQVzz/h, for the isotope's tabulated quadrupole moment Q (Stone, IAEA, INDC(NDS)-0833, 2021). A site's number counts its element's sites in the structure's order.", "Our tests had no ²H, and no ¹⁴N in a molecule. Where water or a CH₃, NH₃ or NH₄ group turns, a measured coupling is an average, and can be far smaller.", "The remaining notes are on the crystal's structure and ground state.", "In a crystal of molecules, the gap in r²SCAN+rVV10 was typically 35 to 45% narrower than by G₀W₀ in our tests."], "caution": "Some of these results are doubtful; see the notes after them.", "values": {"sites": {"C1": {"Vzz_1e21_V_per_m2": -2.41, "asymmetry": 0.25}, "C2": {"Vzz_1e21_V_per_m2": 2.79, "asymmetry": 0.19}, "C3": {"Vzz_1e21_V_per_m2": 3.59, "asymmetry": 0.34}, "C4": {"Vzz_1e21_V_per_m2": 2.17, "asymmetry": 0.85}, "C5": {"Vzz_1e21_V_per_m2": 1.28, "asymmetry": 0.51}, "C6": {"Vzz_1e21_V_per_m2": 4.29, "asymmetry": 0.2}, "C7": {"Vzz_1e21_V_per_m2": -3.44, "asymmetry": 0.79}, "C8": {"Vzz_1e21_V_per_m2": 4.05, "asymmetry": 0.23}, "C9": {"Vzz_1e21_V_per_m2": 4.35, "asymmetry": 0.32}, "C10": {"Vzz_1e21_V_per_m2": 3.25, "asymmetry": 0.19}, "C11": {"Vzz_1e21_V_per_m2": 2.98, "asymmetry": 0.37}, "C12": {"Vzz_1e21_V_per_m2": -0.69, "asymmetry": 0.82}, "H1": {"Vzz_1e21_V_per_m2": 2.6, "asymmetry": 0.07, "isotope": "2H", "quadrupole_coupling_size_MHz": 0.18, "highest_NQR_line_MHz": 0.138}, "H2": {"Vzz_1e21_V_per_m2": 2.91, "asymmetry": 0.05, "isotope": "2H", "quadrupole_coupling_size_MHz": 0.201, "highest_NQR_line_MHz": 0.153}, "H3": {"Vzz_1e21_V_per_m2": 2.58, "asymmetry": 0.07, "isotope": "2H", "quadrupole_coupling_size_MHz": 0.179, "highest_NQR_line_MHz": 0.137}, "H4": {"Vzz_1e21_V_per_m2": 2.6, "asymmetry": 0.07, "isotope": "2H", "quadrupole_coupling_size_MHz": 0.18, "highest_NQR_line_MHz": 0.138}, "H5": {"Vzz_1e21_V_per_m2": 2.65, "asymmetry": 0.06, "isotope": "2H", "quadrupole_coupling_size_MHz": 0.183, "highest_NQR_line_MHz": 0.14}, "H6": {"Vzz_1e21_V_per_m2": 2.45, "asymmetry": 0.07, "isotope": "2H", "quadrupole_coupling_size_MHz": 0.169, "highest_NQR_line_MHz": 0.13}, "H7": {"Vzz_1e21_V_per_m2": 2.74, "asymmetry": 0.08, "isotope": "2H", "quadrupole_coupling_size_MHz": 0.189, "highest_NQR_line_MHz": 0.146}, "H8": {"Vzz_1e21_V_per_m2": 3.1, "asymmetry": 0.07, "isotope": "2H", "quadrupole_coupling_size_MHz": 0.214, "highest_NQR_line_MHz": 0.164}, "H9": {"Vzz_1e21_V_per_m2": 3.45, "asymmetry": 0.18, "isotope": "2H", "quadrupole_coupling_size_MHz": 0.238, "highest_NQR_line_MHz": 0.189}, "H10": {"Vzz_1e21_V_per_m2": 2.63, "asymmetry": 0.07, "isotope": "2H", "quadrupole_coupling_size_MHz": 0.182, "highest_NQR_line_MHz": 0.139}, "H11": {"Vzz_1e21_V_per_m2": 2.66, "asymmetry": 0.08, "isotope": "2H", "quadrupole_coupling_size_MHz": 0.184, "highest_NQR_line_MHz": 0.141}, "H12": {"Vzz_1e21_V_per_m2": 2.72, "asymmetry": 0.02, "isotope": "2H", "quadrupole_coupling_size_MHz": 0.188, "highest_NQR_line_MHz": 0.142}, "H13": {"Vzz_1e21_V_per_m2": 3.17, "asymmetry": 0.16, "isotope": "2H", "quadrupole_coupling_size_MHz": 0.219, "highest_NQR_line_MHz": 0.173}, "H14": {"Vzz_1e21_V_per_m2": 2.63, "asymmetry": 0.05, "isotope": "2H", "quadrupole_coupling_size_MHz": 0.182, "highest_NQR_line_MHz": 0.139}, "H15": {"Vzz_1e21_V_per_m2": 2.75, "asymmetry": 0.03, "isotope": "2H", "quadrupole_coupling_size_MHz": 0.19, "highest_NQR_line_MHz": 0.144}, "O1": {"Vzz_1e21_V_per_m2": -18.2, "asymmetry": 0.96, "isotope": "17O", "quadrupole_coupling_size_MHz": 11.3, "highest_NQR_line_MHz": 3.0}, "O2": {"Vzz_1e21_V_per_m2": -17.2, "asymmetry": 1.0, "isotope": "17O", "quadrupole_coupling_size_MHz": 10.6, "highest_NQR_line_MHz": 2.82}, "O3": {"Vzz_1e21_V_per_m2": -16.2, "asymmetry": 0.98, "isotope": "17O", "quadrupole_coupling_size_MHz": 10.0, "highest_NQR_line_MHz": 2.66}, "O4": {"Vzz_1e21_V_per_m2": -15.7, "asymmetry": 0.05, "isotope": "17O", "quadrupole_coupling_size_MHz": 9.73, "highest_NQR_line_MHz": 2.92}, "O5": {"Vzz_1e21_V_per_m2": -15.8, "asymmetry": 0.97, "isotope": "17O", "quadrupole_coupling_size_MHz": 9.8, "highest_NQR_line_MHz": 2.6}, "N": {"Vzz_1e21_V_per_m2": -5.76, "asymmetry": 0.14, "Vzz_axis": "at 89° to its shortest bond (to C)", "isotope": "14N", "quadrupole_coupling_size_MHz": 2.85, "highest_NQR_line_MHz": 2.24}}}, "structure": {"cell": {"a": 7.05, "b": 6.796, "c": 11.498, "beta": 98.88}, "sites": [["C", "2a", 0.0809, 0.0004, 0.1474], ["C", "2a", 0.1057, 0, 0.9551], ["C", "2a", 0.1088, 0.0043, 0.2784], ["C", "2a", 0.0887, 0.491, 0.033], ["C", "2a", 0.2115, 0.0066, 0.0678], ["C", "2a", 0.1857, 0.1717, 0.5941], ["C", "2a", 0.2187, 0.4257, 0.7294], ["C", "2a", 0.2532, 0.9611, 0.5994], ["C", "2a", 0.2476, 0.493, 0.1247], ["C", "2a", 0.2703, 0.4714, 0.8597], ["C", "2a", 0.3277, 0.3188, 0.5528], ["C", "2a", 0.3842, 0.4504, 0.6608], ["H", "2a", 0.0464, 0.1823, 0.5374], ["H", "2a", 0.1595, 0.009, 0.8723], ["H", "2a", 0.1651, 0.8617, 0.3136], ["H", "2a", 0.1552, 0.8701, 0.6413], ["H", "2a", 0.2106, 0.1194, 0.3128], ["H", "2a", 0.2044, 0.4923, 0.2134], ["H", "2a", 0.2509, 0.9052, 0.5101], ["H", "2a", 0.3647, 0.0198, 0.0898], ["H", "2a", 0.3435, 0.4505, 0.4069], ["H", "2a", 0.3487, 0.611, 0.8702], ["H", "2a", 0.3612, 0.3551, 0.9035], ["H", "2a", 0.4106, 0.6029, 0.639], ["H", "2a", 0.4569, 0.9717, 0.7429], ["H", "2a", 0.4537, 0.2403, 0.5316], ["H", "2a", 0.4882, 0.8905, 0.2845], ["O", "2a", 0.0645, 0.5489, 0.6784], ["O", "2a", 0.1668, 0.2266, 0.7136], ["O", "2a", 0.2394, 0.4226, 0.4517], ["O", "2a", 0.4201, 0.4962, 0.1139], ["O", "2a", 0.4458, 0.9413, 0.6582], ["N", "2a", 0.0982, 0.4886, 0.9136]], "relaxed_in": "r²SCAN+rVV10", "starting_structure": "a measured one from the Crystallography Open Database"}, "ground_state": {"method": "r²SCAN+rVV10", "program": "dft", "energy_above_hull_meV_per_atom": 228, "magnetic_order": "none"}, "notes_on_the_results": {"notes": ["Among the atoms of N, Vzz lies along 2 different directions.", "By Löwdin's projections, N's p orbital along the axis of Vzz holds 1.48 electrons, and the two across it 1.19 each on average. These counts move charge from anions to cations, so they compare only between sites with like neighbours, and to about 0.03 electron. In our tests such counts followed large changes of a gradient, but not always those of about 10%.", "Where the asymmetry is near 1, Vzz's sign and axis say little.", "The remaining notes are on the crystal's structure and ground state.", "Its volume ends 6% smaller than in the measured structure from which it began. The calculation leaves out thermal and zero-point expansion."]}, "run_times": {"this_property": ["r²SCAN+rVV10 single point with electric field gradients (66 atoms, 90 k-points): 21 s on 16 vCPUs (AMD EPYC).", "r²SCAN+rVV10 single point (66 atoms, 90 k-points): 44 s on 16 vCPUs (AMD EPYC).", "Together these used 17 vCPU-minutes."]}}